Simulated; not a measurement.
{"formula": "Y4PtTe2S", "space_group": "P2/m", "property": "optical response and colour of a metal", "method": {"name": "r²SCAN+rVV10", "program": "dft", "known_error": "In our tests on 21 metals, its reflectance near 633 nm missed the measured one by 4 percentage points in the median, but by 19 to 28 in copper, TiN and AuAl₂, and in an earlier test by 38 in VN."}, "notes": ["The spectrum is that of independent particles, without local fields or spin–orbit coupling. The free electrons' damping isn't calculated, but taken as 0.1 eV. The transitions between bands are smeared by 0.1 eV, and their lifetimes, which would smooth peaks and dips, are left out.", "A reflectance is a flat surface's at normal incidence, and the colour is that of its mirror reflection in daylight. They and ε are means over polarisations. The film is free-standing and has that mean ε, and the sunlight is AM1.5G. The sphere is far smaller than the wavelength, and a value for a range is a mean over photon energy. The dip is the lowest clear local minimum from 390 to 750 nm, and its place is only rough.", "The lowest plasmon is taken as the first energy at which ε₁ rises through zero with an ε₂ under 2, or under 5 if that zero is sharp. The strongest peak of energy loss can lie far higher. Over 8 eV ε₁ often grazes zero, so the plasmon can be many eV wide, and another zero could have counted. Its energy hasn't been tested against measurement."], "values": {"unscreened_plasma_energy_of_free_electrons_eV": 2.48, "least_unscreened_plasma_energy_over_polarisations_eV": 2.08, "polarisation_of_plasmon_and_onset": "in the direction in which the crystal conducts best", "lowest_plasmon_eV": 15.28, "interband_onset_eV": null, "reflectance_percent": {"450 nm": 28, "550 nm": 25, "633 nm": 26, "650 nm": 27}, "permittivity_at_633_nm": {"ε1": 3.9, "ε2": 5.0}, "dip_in_reflectance": {"wavelength_nm": 600, "reflectance_percent": 24}, "interband_ε2": {"0.5 eV": 41, "0.75 eV": 28, "1 eV": 14, "1.25 eV": 8.6, "1.5 eV": 5.3, "2 eV": 4.7, "3 eV": 7.0, "5 eV": 9.1}, "colour_CIELAB": {"L*": 57, "a*": 1, "b*": -4, "C*": 4}, "sunlight_absorbed_by_an_opaque_piece_percent": 61, "daylight_through_a_10_nm_film_percent": 58, "width_of_hyperbolic_range_eV": 0.0, "absorption_of_a_small_sphere_in_water_um2_per_um3": {"400 to 700 nm": 13, "700 to 1350 nm": 14}, "mean_interband_ε2_from_800_to_2500_nm": 18}, "structure": {"cell": {"a": 7.281, "b": 4.082, "c": 7.428, "beta": 108.88}, "sites": [["Y", "2m", 0.2611, 0, 0.7838], ["Y", "2n", 0.2269, 0.5, 0.2095], ["Pt", "1a", 0, 0, 0], ["Te", "1f", 0, 0.5, 0.5], ["Te", "1g", 0.5, 0, 0.5], ["S", "1e", 0.5, 0.5, 0]], "relaxed_in": "r²SCAN+rVV10", "starting_structure": "a calculated one from the Alexandria database"}, "ground_state": {"method": "r²SCAN+rVV10", "program": "dft", "energy_above_hull_meV_per_atom": 40, "magnetic_order": "none"}, "notes_on_the_results": {"notes": ["The free electrons' plasma energy is 2.48 eV (2.8 at 49° from c, 2.5 along b and 2.1 at 30° from a). The plasmon is given for light polarised in the direction in which the crystal conducts best. That polarisation's ε₁ first rises through zero at 1.45 eV, but with an ε₂ of 5.1 that is too damped to count as a plasmon. The lowest zero that is sharp, or has little loss, is the plasmon at 15.28 eV.", "Up to 8 eV, the mean ε₂ of the transitions between bands has a local peak of 9.4 at 4.8 eV. For light polarised in the direction in which the crystal conducts best, the ε₂ of the transitions between bands is already over 1 at 0.3 eV, the lowest energy that is looked at, so no onset is given. A clear window, in which it stays under 1 just above the plasmon, is looked for only where the plasmon lies under 5 eV.", "At 633 nm, depending on the polarisation, the reflectance runs from 25 to 27%, a contrast of 3 points by the unrounded values.", "Between 0.5 and 5 eV, a small sphere of it in water absorbs with its most prominent peak at 1.48 eV, where its cross-section for each volume is 18 μm² per μm³ and ε is −4.9 + 7.0i for the polarisation that absorbs most. By 5 eV that cross-section has risen further, to 41. The sphere's plasmon needs ε₁ near −3.5 and a small ε₂.", "From 1.21 eV to 1.88 eV, ε₁ is negative for one polarisation and positive for another, and that is the widest of several such stretches. But to count as hyperbolic it has to be larger in size than ε₂ in both, and no such range is 0.05 eV wide. Within that stretch it comes nearest at 1.48 eV, where ε is −4.9 + 7.0i along b and 4.0 + 5.5i at 8° from a."]}, "run_times": {"this_property": ["r²SCAN+rVV10 single point with independent-particle optics (8 atoms, 288 k-points, 144-point k-mesh for the optics, 134 bands, k·p interpolation between the k-points): 34 s on 16 vCPUs (Intel Xeon)."]}}